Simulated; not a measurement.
{"subject": "A step of wet etching: the Ge–H bond of GeH₃–H, attacked in water by HF with H₃O⁺, with 3 further water molecules", "context": "The molecule can be a dissolved product of etching. The etchant is met in acidified HF. Clusters and etchants are crossed systematically, so this needn't be a workable etch, and one step's rate isn't a film's etch rate.", "cluster_smiles": "[GeH3:1][H:2]", "etchant_smiles": "[FH:3].[OH3+]", "numbered_atoms": "1 is the centre, 2 leaves it, and 3 or an atom like it attacks. Protons on N, O, S and halogens are free to move, so the names are of the starting forms.", "total_charge": 1, "method": {"search": "A learned potential (OrbMol-v2), with a correction for the solvent that we fitted to DFT, searched at random for the complexes, intermediates and saddles, with protons passing directly or by way of the other molecules. It kept only paths on which the named etchant breaks the named bond, though a water may bind the centre too, and which leave the cluster's other bonds whole. So an attack by another of the molecules, on another bond or on a capping group may be faster. Most of that search ran on a quicker network that we taught to copy the potential, which then refined the lowest. All structures are closed shells, so no path by way of radicals, or of the solid's own electrons and holes, was searched.", "structures_and_vibrations": "B3LYP-D4 in PySCF, in a C-PCM continuum of water with SMD's radii (but at least 2 Å for metals), then converged the lowest candidates, followed each saddle downhill to both its ends by relaxations in short steps, and gave the vibrations, by differences of its forces. Its basis is def2-SVP on H to F, and def2-TZVP on heavier atoms without the main groups' f functions, with diffuse functions on N, chalcogens and halogens. Every structure, vibration and energy here is from DFT or beyond. ", "energies": "Final energies are single points by PySCF, in the def2-TZVPD basis with density fitting, in SMD's continuum of water at 25 °C, with SMD18's radii for Br and I and at least 2 Å for each metal. Elements past Kr have def2's scalar-relativistic core potentials, and there is no other relativity, no spin–orbit coupling and no counterpoise correction. The second continuum is C-PCM, with 1.2 times the van der Waals radii (1.32 Å for H, and at least 2.4 Å for metals) and no surface tensions. The values in a vacuum are on the same structures. There most ions with two or more negative charges don't bind their last electrons, which only the basis holds in. CCSD(T) is a composite estimate of its basis limit in a vacuum, with ωB97M-V's solvation energy added: Hartree–Fock in quadruple zeta, MP2's correlation extrapolated from triple and quadruple zeta (both by PySCF), and Psi4's DLPNO-CCSD(T) less its local MP2 in triple zeta, with its normal cut-offs, but for a tight one on pairs and looser ones on triples. The bases are jun-cc-pV(n+d)Z for H, B to F and Al to Cl, cc-pwCVnZ for the d block, and aug-cc-pwCVnZ less its highest diffuse shell for the heavier p block, with core potentials from Cu on. The d block's outer cores and the heavier p block's d shells are correlated, and other cores are frozen. On 14 small reactions of ours, the local approximation was 0.014 eV (0.6% of their mean size) from canonical CCSD(T) on average, and at most 0.04 eV (3%), and bound every complex a little too weakly.", "charges_and_bond_orders": "Charges, Wiberg's bond orders (both in intrinsic atomic orbitals) and frontier levels are ωB97M-V's in SMD. Atoms are numbered by their lines in that point's own structure, and angles are in degrees.", "free_energies": "A free energy adds to each method's energy the zero-point and thermal terms of a rigid rotor and harmonic oscillator, with Grimme's free-rotor entropy for soft modes, at 1 mol/L. Each state is the lowest arrangement that was found for it, with no symmetry number or entropy of conformers, so values are for one bond. Changes of conformer and of hydrogen bonds, the moves of protons away from an intermediate's centre or within the reactants' and products' complexes, and a metal's uptake of water are all taken to be fast.", "barriers_and_rates": "The barrier is the largest rise in free energy along the path, from the separate reactants, their complex, or any intermediate that is reached before that rise's top. B3LYP-D4, with estimated thermal terms, judges which minima off the path are so reached. But where such a minimum seemed deep enough to raise the barrier, and its way in lay within about 30 kJ/mol of that top, ωB97M-V at 25 °C settles it for all methods. Every method's barrier is along the path that is lowest by ωB97M-V, which needn't be its own lowest. Rates are Eyring's, with no tunnelling or recrossing. The continuum is that of pure water at 25 °C at every temperature, which is a rough stand-in for a hot or concentrated bath, and its own entropy is counted in the energy. Bringing molecules together costs a gas's entropy here, so a barrier from the separate reactants probably grows too fast with temperature, by roughly 15 kJ/mol in 100 K, and these rates give no reliable activation energy."}, "known_errors": "These calculations missed their check against measurements, in every method. On 31 measured rates of molecules in water, ωB97M-V's barriers are 13 kJ/mol (17%) off on average, which is over a hundredfold in rate. It orders 49 of 53 clearly different pairs of molecules' rates rightly, but its differences are about as far off as the measured ones are large. Against 19 etch rates of Si, Ge and their compounds, each taken as one site's barrier, it's 27 kJ/mol (30%) off, and orders only 16 of 21 clear pairs rightly, so it doesn't predict selectivities. Its 22 activation energies are 30 kJ/mol (51%) too low on average. No molecule tested an oxidation, fluoride's attack on Si, or any bond of Si or Ge but Si–O, and nothing tested HfO₂, ZrO₂, a low-k film or any III–V compound but AlN. For bonds of Ge, ωB97M-V rightly makes SiGe slower than Si in TMAH, but with a barrier 40 kJ/mol (46%) too high. That of Ge in H₂O₂ is 57 (83%) too high, which wrongly makes it slower than Si there, though it really etches far faster. In our own tests, three new searches in place of the one, with an earlier and less thorough way of following them up, moved 102 barriers by 4 kJ/mol (6%) on average, 13 of them by over 10, and by at most 26. Converging and vibrating the structures again in a triple-zeta basis on every atom moved 21 smaller cases' barriers by 1.2 kJ/mol (1.4%) on average, and by at most 4. The forces leave out the grid's response. Adding it, on a finer grid, moved 34 structures' free energies by 0.3 kJ/mol on average (0.4% of a typical barrier), and by at most 3.", "separate_reactants": {"about": "The zero of every level is the cluster alone at 1 mol/L, and the etchant together with its waters at 1 mol/L, each in the continuum. That leaves out the coming together of HF and H₃O⁺ from a dilute bath, whose free energy is +21 kJ/mol by ωB97M-V at 1 mol/L, from three waters round each.", "cluster": {"centre": "Ge1", "centre's_charge": 0.4, "centre's_neighbours": [{"atoms": "Ge1–H2", "group": "H, which leaves", "length_ang": 1.539, "bond_order": 0.97, "charge": -0.1}, {"atoms": "Ge1–H3", "group": "H", "length_ang": 1.539, "bond_order": 0.97, "charge": -0.1, "angle_from_the_leaving_atom": 110}, {"atoms": "Ge1–H4", "group": "H", "length_ang": 1.539, "bond_order": 0.97, "charge": -0.1, "angle_from_the_leaving_atom": 109}, {"atoms": "Ge1–H5", "group": "H", "length_ang": 1.539, "bond_order": 0.97, "charge": -0.1, "angle_from_the_leaving_atom": 109}], "highest_filled_eV": -11.562, "lowest_empty_eV": 1.465}, "etchant_with_its_waters": {"molecules": "HF + H₃O⁺ + 3 H₂O", "highest_filled_eV": -12.274, "imaginary_modes_counted_as_real_per_cm": ["30i"]}}, "mechanism": "direct: no adduct of the new group was found to lie on the path", "lowest_path_found": [{"point": "the reactants' complex", "molecules": "GeH₄ + HF + H₃O⁺ + 3 H₂O", "free_energy_at_25_C_kJ_per_mol": {"ωB97M-V": 27.0, "PBE0-D3(BJ)": 24.9, "r²SCAN-D4": 26.6, "LC-ωPBE-D3(BJ)": 25.8, "CCSD(T)": 29.1, "ωB97M-V in C-PCM": 38.2}, "energy_without_thermal_terms_by_ωB97M-V_kJ_per_mol": -14.4, "centre": "Ge1", "centre's_charge": 0.39, "centre's_neighbours": [{"atoms": "Ge1–H2", "group": "H, which leaves", "length_ang": 1.537, "bond_order": 0.97, "charge": -0.1}, {"atoms": "Ge1–H8", "group": "H", "length_ang": 1.539, "bond_order": 0.97, "charge": -0.1, "angle_from_the_leaving_atom": 110}, {"atoms": "Ge1–H9", "group": "H", "length_ang": 1.54, "bond_order": 0.97, "charge": -0.1, "angle_from_the_leaving_atom": 109}, {"atoms": "Ge1–H10", "group": "H", "length_ang": 1.539, "bond_order": 0.97, "charge": -0.09, "angle_from_the_leaving_atom": 110}]}, {"point": "saddle 1", "what": "Between the two ends of its descents, Ge1–F3 forms, Ge1–H2 breaks, H11 moves from F3 to O6, H18 moves from O6 to O5 and H19 moves from O7 to H2.", "unstable_mode_per_cm": "887i", "that_mode_mostly_changes": ["O7–H19", "H2–H19"], "free_energy_at_25_C_kJ_per_mol": {"ωB97M-V": 133.8, "PBE0-D3(BJ)": 128.1, "r²SCAN-D4": 119.9, "LC-ωPBE-D3(BJ)": 137.6, "CCSD(T)": 147.5, "ωB97M-V in C-PCM": 141.4}, "energy_without_thermal_terms_by_ωB97M-V_kJ_per_mol": 91.3, "centre": "Ge1", "centre's_charge": 0.66, "centre's_neighbours": [{"atoms": "Ge1–H2", "group": "H, which leaves", "length_ang": 1.77, "bond_order": 0.44, "charge": -0.18}, {"atoms": "Ge1–F3", "group": "F", "length_ang": 2.121, "bond_order": 0.26, "charge": -0.62, "hydrogen_bonds_accepted": 1, "angle_from_the_leaving_atom": 178}, {"atoms": "Ge1–H8", "group": "H", "length_ang": 1.526, "bond_order": 0.95, "charge": -0.09, "angle_from_the_leaving_atom": 93}, {"atoms": "Ge1–H9", "group": "H", "length_ang": 1.526, "bond_order": 0.95, "charge": -0.09, "angle_from_the_leaving_atom": 93}, {"atoms": "Ge1–H10", "group": "H", "length_ang": 1.527, "bond_order": 0.95, "charge": -0.08, "angle_from_the_leaving_atom": 90}], "other_changing_bonds": [{"atoms": "H2–H19", "length_ang": 0.98, "bond_order": 0.4}, {"atoms": "F3–H11", "length_ang": 1.312, "bond_order": 0.27}, {"atoms": "O5–H18", "length_ang": 1.487, "bond_order": 0.21}, {"atoms": "O6–H11", "length_ang": 1.081, "bond_order": 0.56}, {"atoms": "O6–H18", "length_ang": 1.044, "bond_order": 0.62}, {"atoms": "O7–H19", "length_ang": 1.27, "bond_order": 0.38}]}, {"point": "the products' complex", "molecules": "GeH₃F + H₃O⁺ + H₂ + 3 H₂O", "free_energy_at_25_C_kJ_per_mol": {"ωB97M-V": 8.2, "PBE0-D3(BJ)": 20.4, "r²SCAN-D4": 14.6, "LC-ωPBE-D3(BJ)": 17.1, "CCSD(T)": 9.4, "ωB97M-V in C-PCM": 13.8}, "energy_without_thermal_terms_by_ωB97M-V_kJ_per_mol": -21.9, "centre": "Ge1", "centre's_charge": 0.9, "centre's_neighbours": [{"atoms": "Ge1–H2", "group": "H₂, which leaves", "length_ang": 3.596, "bond_order": 0, "charge": 0.01}, {"atoms": "Ge1–F3", "group": "F", "length_ang": 1.832, "bond_order": 0.55, "charge": -0.57, "hydrogen_bonds_accepted": 1}, {"atoms": "Ge1–H8", "group": "H", "length_ang": 1.53, "bond_order": 0.95, "charge": -0.08}, {"atoms": "Ge1–H9", "group": "H", "length_ang": 1.529, "bond_order": 0.95, "charge": -0.09}, {"atoms": "Ge1–H10", "group": "H", "length_ang": 1.529, "bond_order": 0.95, "charge": -0.09}]}], "barrier": {"at_25_C_kJ_per_mol": {"ωB97M-V": 133.8, "PBE0-D3(BJ)": 128.1, "r²SCAN-D4": 119.9, "LC-ωPBE-D3(BJ)": 137.6, "CCSD(T)": 147.5, "ωB97M-V in C-PCM": 141.4}, "range_over_the_methods_kJ_per_mol": 27.6, "that_range_as_percent_of_ωB97M-V's_barrier": 21, "by_ωB97M-V_it_runs": "from the separate reactants to saddle 1", "its_parts_by_ωB97M-V_kJ_per_mol": {"energy_in_a_vacuum": 92.9, "the_continuum": -1.6, "zero_point_energy": 2.1, "thermal_enthalpy": 1.1, "minus_T_times_entropy": 39.3}, "the_same_rise_by_the_structures'_B3LYP-D4_kJ_per_mol": 132.2}, "rates": [{"celsius": 25, "barrier_by_ωB97M-V_kJ_per_mol": 133.8, "log10_of_the_rate_per_second_with_1_mol_per_L_of_etchant_with_its_parts_together": {"ωB97M-V": -10.7, "PBE0-D3(BJ)": -9.6, "r²SCAN-D4": -8.2, "LC-ωPBE-D3(BJ)": -11.3, "CCSD(T)": -13.0, "ωB97M-V in C-PCM": -12.0}}, {"celsius": 80, "barrier_by_ωB97M-V_kJ_per_mol": 141.6, "log10_of_the_rate_per_second_with_1_mol_per_L_of_etchant_with_its_parts_together": {"ωB97M-V": -8.1, "PBE0-D3(BJ)": -7.2, "r²SCAN-D4": -6.0, "LC-ωPBE-D3(BJ)": -8.6, "CCSD(T)": -10.1, "ωB97M-V in C-PCM": -9.2}}], "net_reaction": {"about": "That bond's reaction with the neutral reagent, between separate molecules in the continuum with no explicit water, each at 1 mol/L but for water, which is pure. Against eight measured equilibria, ωB97M-V's net reactions are 28 kJ/mol (109%) too favourable for the four in which HF replaces a borate's OH, and 6 (47%) off on average for the rest. Against the NBS tables (Wagman et al., J. Phys. Chem. Ref. Data 11, Suppl. 2, 1982), ωB97M-V in SMD hydrates a lone HF 14 kJ/mol (43%) too weakly, and a water 4 kJ/mol (16%) too strongly, which by itself makes the side with HF too high.", "smiles": "F + [GeH4] >> [F][GeH3] + [H][H]", "free_energy_at_25_C_kJ_per_mol": {"ωB97M-V": -30.3, "PBE0-D3(BJ)": -22.2, "r²SCAN-D4": -33.8, "LC-ωPBE-D3(BJ)": -26.1, "CCSD(T)": -23.2, "ωB97M-V in C-PCM": -28.6}, "energy_without_thermal_terms_by_ωB97M-V_kJ_per_mol": -26.2}, "starts_in_the_search": 10420, "series": ["Ge–H, with H or SiH₃ on the centre, in which what changes is the number of SiH₃ groups on the centre", "Ge–H, with H or GeH₃ on the centre, in which what changes is the number of GeH₃ groups on the centre", "GeH₃–H with each etchant"], "structures_ang": {"the separate cluster": ["Ge 0.000 0.000 -0.001", "H 1.130 0.026 -1.045", "H -1.244 -0.674 -0.605", "H -0.348 1.440 0.415", "H 0.462 -0.792 1.236"], "the reactants' complex": ["Ge -0.977 -2.228 0.180", "H -1.305 -0.922 0.922", "F 0.446 1.717 2.140", "O 1.996 -0.097 1.279", "O 1.865 0.038 -1.170", "O -1.286 2.152 0.594", "O -0.609 0.996 -1.738", "H -1.064 -1.994 -1.338", "H 0.446 -2.684 0.548", "H -1.983 -3.319 0.588", "H -0.359 1.907 1.435", "H 1.932 -0.062 0.184", "H 1.376 0.612 1.652", "H 1.653 -0.962 1.569", "H 0.967 0.377 -1.426", "H 1.942 -0.842 -1.574", "H -1.074 1.721 -0.281", "H -2.118 1.751 0.897", "H -1.186 0.244 -1.958", "H -0.662 1.594 -2.502"], "saddle 1": ["Ge 0.891 0.378 1.639", "H 1.555 -1.256 1.776", "F 0.134 2.358 1.555", "O -1.036 -1.502 -1.064", "O -0.392 0.962 -2.145", "O -0.901 2.853 -0.544", "O 1.053 -2.671 0.101", "H 1.603 0.653 0.317", "H -0.554 -0.114 1.627", "H 1.560 0.754 2.960", "H -0.452 2.640 0.415", "H -1.709 -1.345 -0.379", "H -1.479 -2.054 -1.730", "H 0.763 -3.501 0.519", "H -0.597 0.075 -1.760", "H 0.559 0.945 -2.340", "H -1.866 2.908 -0.432", "H -0.700 2.062 -1.195", "H 1.320 -1.858 1.039", "H 0.246 -2.287 -0.360"], "the products' complex": ["Ge 0.866 1.791 -2.574", "H -0.439 -1.435 -1.668", "F -0.605 2.120 -1.532", "O 1.559 0.065 1.304", "O -0.571 1.398 0.992", "O 0.104 -2.261 1.613", "O -2.089 -0.577 1.479", "H 1.284 3.196 -3.012", "H 1.827 1.101 -1.606", "H 0.307 0.900 -3.683", "H -2.682 -0.826 0.753", "H -0.634 1.687 0.043", "H 2.078 0.044 0.484", "H 1.164 -0.837 1.393", "H -0.273 -0.961 -1.097", "H 0.349 0.919 1.102", "H 0.236 -2.755 2.438", "H -1.403 -1.288 1.518", "H 0.191 -2.923 0.907", "H -1.268 0.643 1.148"]}, "run_times": ["search by a learned potential (OrbMol-v2) plus a model of solvation, 2 runs (15 to 20 atoms): 392 to 1,138 s each on 16 vCPUs (AMD EPYC).", "convergence of saddles, with the descents to their ends, by B3LYP-D4 in C-PCM water, in PySCF (20 atoms): 710 s on 4 vCPUs (AMD EPYC).", "relaxation of the lowest candidates by B3LYP-D4 in C-PCM water, in PySCF, 7 runs (2 to 20 atoms): 12 to 526 s each on 4 vCPUs (AMD EPYC, Intel Xeon).", "vibrations by B3LYP-D4 in C-PCM water, in PySCF, 3 runs (20 atoms): 275 to 518 s each on 16 vCPUs (AMD EPYC, Intel Xeon).", "search by a learned potential (OrbMol-v2) plus a model of solvation, 4 runs (2 to 5 atoms): 11 to 15 s each on 4 vCPUs (AMD EPYC).", "vibrations by B3LYP-D4 in C-PCM water, in PySCF, 5 runs (2 to 15 atoms): 4 to 311 s each on 4 vCPUs (AMD EPYC).", "def2-TZVPD single points in PySCF, in four functionals in SMD water, and in ωB97M-V also in C-PCM and a vacuum, 8 runs (2 to 20 atoms): 5 to 400 s each on 4 vCPUs (AMD EPYC)."]}